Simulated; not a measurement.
{"material": "Mo₀.₂₅W₀.₇₅S₂ on MoTeS", "family": "stacked monolayers of transition-metal dichalcogenides", "design": {"first": "MoTeS", "second": "Mo0.25W0.75S2"}, "what": "The band offsets of one monolayer on another. The barrier for an electron is the second sheet's conduction edge less the first's, and for a hole the first's valence edge less the second's. Where a sheet's two faces are of different elements, the one named last faces the other sheet. A polar sheet's free structure may be given either way up. No sheet's stability was tested. Structures are Cartesian, in Å.", "method": "Each free sheet is relaxed in r²SCAN+rVV10 within its structure type, after a rough relaxation in PBEsol. Its band edges against the vacuum are HSE06's, with r²SCAN's shift by spin–orbit coupling. A slightly strained common cell, relaxed in r²SCAN+rVV10, adds the dipole that joining makes. It stands for a twisted or incommensurate stack, on which the spacing and binding depend. The sheets' mixing of states and screening of each other are left out, as are excitons, and an alloy is one ordered cell. All is in VASP, without spin polarisation.", "check_against_measurements": {"summary": "Five measured barriers for electrons, all between dichalcogenides of Mo, W or Pt, were missed by 0.07 eV on average, and the difference between two that share a sheet by 0.13 eV, against 0.29 for predicting no change. Three are differences of excitons' energies that neglect their binding, so are probably too small (Baranowski 2017, Catanzaro 2023, Zhao 2024), one is converted from a valence offset (Li 2021, with Goryca 2019's gaps), and the only one from tunnelling spectra was missed by 0.26 eV (Zhang 2025). No polar sheet, no sheet of Zr, Hf or Pd, and no gap or binding energy was checked.", "properties": {"barrier for electrons": {"bar": "missed, with only five measured junctions and four independent changes, where it asks for six of each (their error in a change was 0.13 eV, against 0.29 for predicting none)", "least_change_taken_as_resolved": "0.3 eV"}}, "failed": {"barrier for holes": "an error in a change of 1.12 eV, against a bar of 0.35 and 1.07 for predicting no change, mostly through three doubtful measurements among nine"}}, "caution": "Some of these results are doubtful; see the notes after them.", "first": {"name": "MoTeS", "formula": "MoTeS", "structure_type": "trigonal prisms, like MoS₂", "edges_against_the_facing_vacuum_eV": {"r2SCAN": {"valence": -6.036, "conduction": -4.918}, "HSE06": {"valence": -6.316, "conduction": -4.807}, "HSE06_with_spin_orbit_shift": {"valence": -6.302, "conduction": -4.812}}, "edges_in_this_cell's_zone": ["0.06 Å⁻¹ from Γ", "K"], "gap_eV": 1.49, "least_direct_gap_eV": 1.747, "vacuum_rise_from_far_to_facing_side_eV": 1.564, "before_relaxing": {"symbols": ["S", "Mo", "Te"], "cell": [[3.1571, 0.0, 0.0], [-1.57855, 2.734129, 0.0], [0.0, 0.0, 17.622371]], "positions": [[-0.0, 1.822753, 7.0], [0.0, 0.0, 8.576602], [-0.0, 1.822753, 10.622371]]}, "relaxed": {"symbols": ["S", "Mo", "Te"], "cell": [[3.353592, 0.0, 0.0], [-1.676796, 2.904296, 0.0], [0.0, 0.0, 17.358721]], "positions": [[-0.0, 1.936197, 7.0], [-0.0, 0.0, 8.468787], [-0.0, 1.936197, 10.358721]]}}, "second": {"name": "Mo0.25W0.75S2", "formula": "MoW3S8", "structure_type": "trigonal prisms, with the metals ordered in a 2×2 cell", "edges_against_the_facing_vacuum_eV": {"r2SCAN": {"valence": -5.96, "conduction": -4.065}, "HSE06": {"valence": -6.17, "conduction": -3.912}, "HSE06_with_spin_orbit_shift": {"valence": -5.996, "conduction": -3.948}}, "edges_in_this_cell's_zone": ["K", "K"], "gap_eV": 2.048, "least_direct_gap_eV": 2.048, "vacuum_rise_from_far_to_facing_side_eV": -0.0, "before_relaxing": {"symbols": ["S", "Mo", "S", "S", "W", "S", "S", "W", "S", "S", "W", "S"], "cell": [[6.3142, 0.0, 0.0], [-3.1571, 5.468258, 0.0], [0.0, 0.0, 17.153204]], "positions": [[-0.0, 1.822753, 7.0], [0.0, 0.0, 8.576602], [-0.0, 1.822753, 10.153204], [-1.57855, 4.556881, 7.0], [-1.57855, 2.734129, 8.576602], [-1.57855, 4.556881, 10.153204], [3.1571, 1.822753, 7.0], [3.1571, 0.0, 8.576602], [3.1571, 1.822753, 10.153204], [1.57855, 4.556881, 7.0], [1.57855, 2.734129, 8.576602], [1.57855, 4.556881, 10.153204]]}, "relaxed": {"symbols": ["S", "Mo", "S", "S", "W", "S", "S", "W", "S", "S", "W", "S"], "cell": [[6.348721, 0.0, 0.0], [-3.17436, 5.498154, 0.0], [0.0, 0.0, 17.122658]], "positions": [[-0.0, 1.835131, 7.0], [-0.0, 0.0, 8.561329], [-0.0, 1.835131, 10.122658], [-1.58509, 4.580588, 7.0], [-1.58176, 2.752206, 8.561329], [-1.58509, 4.580588, 10.122658], [3.17436, 1.832718, 7.002283], [-0.0, 5.491895, 8.561329], [3.17436, 1.832718, 10.120376], [1.58509, 4.580588, 7.0], [1.58176, 2.752206, 8.561329], [1.58509, 4.580588, 10.122658]]}}, "alignment": "type II, with electrons in MoTeS and holes in Mo₀.₂₅W₀.₇₅S₂, 1.25 eV apart", "barriers_from_first_into_second_eV": {"electron": 0.794, "hole": -0.237}, "stack": {"principal_strains": [[0.0254, 0.0254], [-0.0236, -0.0236]], "spacing_A": 3.354, "rigid_binding_meV_per_A2": 17.95, "rise_of_second_sheet_by_the_dipole_eV": -0.069, "before_relaxing": {"symbols": ["S", "Mo", "Te", "S", "Mo", "Te", "S", "Mo", "Te", "S", "Mo", "Te", "S", "Mo", "Te", "S", "Mo", "Te", "S", "Mo", "Te", "S", "Mo", "Te", "S", "Mo", "Te", "S", "Mo", "Te", "S", "Mo", "Te", "S", "Mo", "Te", "S", "Mo", "Te", "S", "Mo", "S", "S", "W", "S", "S", "W", "S", "S", "W", "S", "S", "Mo", "S", "S", "W", "S", "S", "W", "S", "S", "W", "S", "S", "Mo", "S", "S", "W", "S", "S", "W", "S", "S", "W", "S", "S", "Mo", "S", "S", "W", "S", "S", "W", "S", "S", "W", "S"], "cell": [[12.398197, 0.0, 0.0], [-6.199099, 10.737154, 0.0], [0.0, 0.0, 23.883379]], "positions": [[-1.430562, 8.534661, 10.358721], [-2.861123, 9.911219, 8.889934], [-1.430562, 8.534661, 7.0], [1.907414, 7.708726, 10.358721], [0.476853, 9.085284, 8.889934], [1.907414, 7.708726, 7.0], [5.24539, 6.882791, 10.358721], [3.814829, 8.259349, 8.889934], [5.24539, 6.882791, 7.0], [8.583366, 6.056856, 10.358721], [7.152805, 7.433414, 8.889934], [8.583366, 6.056856, 7.0], [-0.476854, 5.230921, 10.358721], [-1.907415, 6.607479, 8.889934], [-0.476854, 5.230921, 7.0], [2.861122, 4.404986, 10.358721], [1.430561, 5.781544, 8.889934], [2.861122, 4.404986, 7.0], [6.199098, 3.579051, 10.358721], [4.768537, 4.955609, 8.889934], [6.199098, 3.579051, 7.0], [9.537074, 2.753117, 10.358721], [8.106513, 4.129675, 8.889934], [9.537074, 2.753117, 7.0], [0.476853, 1.927182, 10.358721], [-0.953708, 3.30374, 8.889934], [0.476853, 1.927182, 7.0], [3.814829, 1.101247, 10.358721], [2.384268, 2.477805, 8.889934], [3.814829, 1.101247, 7.0], [7.152806, 0.275312, 10.358721], [5.722245, 1.65187, 8.889934], [7.152806, 0.275312, 7.0], [4.291683, 10.186531, 10.358721], [9.060221, 0.825935, 8.889934], [4.291683, 10.186531, 7.0], [-4.768538, 9.360596, 10.358721], [0.0, 0.0, 8.889934], [-4.768538, 9.360596, 7.0], [-1.237734, 4.642636, 16.883379], [-2.78955, 5.538577, 15.32205], [-1.237734, 4.642636, 13.760721], [1.857733, 4.642636, 16.883379], [0.309999, 5.532466, 15.32205], [1.857733, 4.642636, 13.760721], [9.608648, 1.959526, 16.881096], [1.854482, 2.857345, 15.32205], [9.608648, 1.959526, 13.763003], [0.31, 1.961883, 16.883379], [-1.234483, 2.857344, 15.32205], [0.31, 1.961883, 13.760721], [4.961364, 4.642636, 16.883379], [3.409549, 5.538577, 15.32205], [4.961364, 4.642636, 13.760721], [8.056832, 4.642636, 16.883379], [6.509098, 5.532466, 15.32205], [8.056832, 4.642636, 13.760721], [3.409549, 1.959526, 16.881096], [8.05358, 2.857345, 15.32205], [3.409549, 1.959526, 13.763003], [6.509098, 1.961883, 16.883379], [4.964616, 2.857344, 15.32205], [6.509098, 1.961883, 13.760721], [-4.337284, 10.011213, 16.883379], [0.31, 0.17, 15.32205], [-4.337284, 10.011213, 13.760721], [-1.241816, 10.011213, 16.883379], [-2.78955, 10.901043, 15.32205], [-1.241816, 10.011213, 13.760721], [6.509098, 7.328103, 16.881096], [-1.245068, 8.225921, 15.32205], [6.509098, 7.328103, 13.763003], [-2.78955, 7.33046, 16.883379], [-4.334032, 8.225921, 15.32205], [-2.78955, 7.33046, 13.760721], [1.861814, 10.011213, 16.883379], [6.509098, 0.17, 15.32205], [1.861814, 10.011213, 13.760721], [4.957282, 10.011213, 16.883379], [3.409548, 10.901043, 15.32205], [4.957282, 10.011213, 13.760721], [0.31, 7.328103, 16.881096], [4.954031, 8.225921, 15.32205], [0.31, 7.328103, 13.763003], [3.409549, 7.33046, 16.883379], [1.865066, 8.225921, 15.32205], [3.409549, 7.33046, 13.760721]]}, "relaxed": {"symbols": ["S", "Mo", "Te", "S", "Mo", "Te", "S", "Mo", "Te", "S", "Mo", "Te", "S", "Mo", "Te", "S", "Mo", "Te", "S", "Mo", "Te", "S", "Mo", "Te", "S", "Mo", "Te", "S", "Mo", "Te", "S", "Mo", "Te", "S", "Mo", "Te", "S", "Mo", "Te", "S", "Mo", "S", "S", "W", "S", "S", "W", "S", "S", "W", "S", "S", "Mo", "S", "S", "W", "S", "S", "W", "S", "S", "W", "S", "S", "Mo", "S", "S", "W", "S", "S", "W", "S", "S", "W", "S", "S", "Mo", "S", "S", "W", "S", "S", "W", "S", "S", "W", "S"], "cell": [[12.398197, 0.0, 0.0], [-6.199099, 10.737154, 0.0], [0.0, 0.0, 23.833646]], "positions": [[-1.430244, 8.532201, 10.304549], [-2.861815, 9.909058, 8.858332], [-1.430977, 8.534097, 7.002446], [1.907045, 7.70879, 10.303955], [0.476267, 9.085086, 8.860044], [1.906572, 7.708225, 7.002225], [5.242777, 6.88069, 10.301619], [3.813193, 8.258188, 8.857921], [5.244534, 6.882355, 7.001136], [8.581317, 6.056593, 10.303307], [7.150812, 7.431539, 8.856877], [8.582799, 6.05638, 7.001367], [-0.473019, 5.234581, 10.299133], [-1.908356, 6.607706, 8.858922], [-0.477213, 5.230878, 7.001557], [2.867504, 4.402904, 10.299639], [1.431668, 5.781251, 8.858486], [2.860906, 4.404512, 7.001036], [6.199612, 3.5801, 10.303829], [4.769348, 4.954589, 8.856982], [6.198606, 3.578603, 7.001038], [9.534887, 2.759314, 10.295379], [8.104917, 4.130924, 8.856875], [9.536657, 2.752981, 7.000754], [0.478873, 1.92569, 10.289222], [-0.953906, 3.305053, 8.856734], [0.476384, 1.92689, 7.0], [3.816345, 1.09586, 10.297723], [2.385896, 2.476702, 8.856472], [3.814392, 1.10052, 7.001257], [7.149631, 0.27794, 10.303296], [5.722547, 1.65221, 8.858072], [7.152104, 0.275051, 7.002045], [4.284986, 10.18858, 10.295543], [9.058225, 0.826995, 8.857429], [4.290755, 10.186108, 7.000771], [-4.77356, 9.353763, 10.296693], [-0.001665, -0.001654, 8.856413], [-4.769164, 9.359947, 7.000766], [-1.240959, 4.645419, 16.830268], [-2.790984, 5.538829, 15.24077], [-1.243757, 4.639957, 13.656191], [1.858951, 4.646018, 16.829739], [0.307941, 5.533998, 15.240856], [1.8546, 4.645277, 13.654667], [9.606892, 1.959039, 16.828664], [1.855393, 2.859408, 15.245048], [9.611431, 1.952459, 13.660341], [0.31009, 1.961027, 16.833646], [-1.236719, 2.856472, 15.246463], [0.308932, 1.959782, 13.6665], [4.95978, 4.644778, 16.827223], [3.409075, 5.539084, 15.240135], [4.958402, 4.64541, 13.648431], [8.057709, 4.643949, 16.827393], [6.509716, 5.53344, 15.23758], [8.059404, 4.641173, 13.649004], [3.410617, 1.961265, 16.828212], [8.054277, 2.855969, 15.239331], [3.40742, 1.965341, 13.657766], [6.509011, 1.96027, 16.827535], [4.964444, 2.858425, 15.239453], [6.509777, 1.958466, 13.649174], [-4.33699, 10.012379, 16.831315], [0.311887, 0.170072, 15.249021], [-4.335323, 10.018945, 13.659148], [-1.238986, 10.012693, 16.827968], [3.412034, 0.167625, 15.242305], [-1.238201, 10.016034, 13.649245], [6.509738, 7.327579, 16.825836], [-1.24378, 8.22681, 15.237722], [6.514213, 7.330206, 13.652309], [-2.789069, 7.329346, 16.827598], [-4.333213, 8.226642, 15.240723], [-2.788377, 7.329783, 13.649211], [1.85938, 10.011551, 16.828399], [6.510483, 0.169796, 15.239691], [1.864201, 10.009222, 13.650669], [4.959225, 10.010632, 16.831806], [9.610209, 0.161741, 15.243641], [4.966904, 10.011375, 13.660468], [0.309204, 7.329033, 16.825181], [4.956948, 8.224111, 15.240678], [0.308883, 7.327559, 13.64975], [3.409359, 7.3286, 16.827785], [1.864405, 8.2244, 15.238837], [3.411481, 7.327895, 13.64975]]}}, "notes_on_the_results": {"warnings": ["One barrier is too near zero for this method to settle the type of alignment."]}, "run_times": ["r²SCAN+rVV10 relaxation of a free sheet in VASP, on 10×10 k-points (3 atoms): 472 s on 16 vCPUs (Intel Xeon).", "r²SCAN and HSE06 bands of a free sheet in VASP, on 18×18 k-points (3 atoms): 262 s on 16 vCPUs (Intel Xeon).", "r²SCAN bands of a free sheet with spin–orbit coupling in VASP, on 36×36 k-points (3 atoms): 470 s on 16 vCPUs (Intel Xeon).", "r²SCAN+rVV10 relaxation of a free sheet in VASP, on 5×5 k-points (12 atoms): 1,694 s on 16 vCPUs (AMD EPYC).", "r²SCAN and HSE06 bands of a free sheet in VASP, on 6×6 k-points (12 atoms): 238 s on 60 vCPUs (Intel Xeon).", "r²SCAN bands of a free sheet with spin–orbit coupling in VASP, on 6×6 k-points (12 atoms): 165 s on 60 vCPUs (Intel Xeon).", "r²SCAN+rVV10 search for the stack's spacing in VASP, on 2×2 k-points (87 atoms): 4,970 s on 60 vCPUs (AMD EPYC).", "r²SCAN+rVV10 relaxation of the stack in VASP, on 2×2 k-points (87 atoms): 3,042 s on 60 vCPUs (AMD EPYC).", "r²SCAN+rVV10 energy and dipole of the stack in VASP, on 2×2 k-points (87 atoms): 1,661 s on 60 vCPUs (AMD EPYC).", "r²SCAN+rVV10 energy and dipole of the stack's lower sheet in VASP, on 2×2 k-points (39 atoms): 253 s on 60 vCPUs (Intel Xeon).", "r²SCAN+rVV10 energy and dipole of the stack's upper sheet in VASP, on 2×2 k-points (48 atoms): 515 s on 60 vCPUs (AMD EPYC)."]}